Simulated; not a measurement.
{"formula": "Ti7Sn3O20", "space_group": "Cmmm", "property": "elastic stiffness", "method": {"name": "r²SCAN, from the stresses under small strains with the atoms relaxed, at 0 K", "program": "dft", "known_error": "In our tests of r²SCAN on semiconductors and insulators without moments, the bulk modulus was typically 6% from the measured one (167 crystals), and the shear modulus 4%, mostly too high (57)."}, "notes": ["The values leave out spin–orbit coupling.", "The remaining notes are on the crystal's structure and ground state.", "The gap in r²SCAN is typically 20 to 30% too narrow, by our tests."], "caution": "Some of these results are doubtful; see the notes after them.", "structure": {"cell": {"a": 6.573, "b": 6.572, "c": 15.153}, "sites": [["Ti", "2a", 0, 0, 0], ["Ti", "4k", 0, 0, 0.4005], ["Ti", "4l", 0, 0.5, 0.0971], ["Ti", "4l", 0, 0.5, 0.2982], ["Sn", "2c", 0.5, 0, 0.5], ["Sn", "4k", 0, 0, 0.2], ["O", "4g", 0.3055, 0, 0], ["O", "4j", 0, 0.1879, 0.5], ["O", "8n", 0, 0.1994, 0.0951], ["O", "8n", 0, 0.2005, 0.3036], ["O", "8o", 0.2998, 0, 0.3956], ["O", "8o", 0.312, 0, 0.1984]], "relaxed_in": "r²SCAN", "starting_structure": "a calculated one from the Materials Project"}, "values": {"bulk_modulus_GPa": null, "shear_modulus_GPa": null, "young_modulus_GPa": null, "poisson_ratio": null, "elastically_stable": null, "elastic_constants_GPa": null, "density_g_per_cm3": 5.13}, "ground_state": {"method": "r²SCAN", "program": "dft", "energy_above_hull_meV_per_atom": 37, "magnetic_order": "none"}, "notes_on_the_results": {"notes": ["Two cells with opposite strains lie on average 0.06 meV per atom lower than they would if their stress were linear in the strain, so the stresses give no reliable elastic constants. That happens where the structure is a shallow saddle at 0 K, so that a small strain of either sign tips its atoms off their places.", "A linear fit to the stresses all the same gives, in GPa, C₁₁ = 455, C₁₂ = 31.5, C₁₃ = 162, C₂₂ = 459, C₂₃ = 172, C₃₃ = 466, C₄₄ = 115, C₅₅ = 105, C₆₆ = 46.5 (atoms relaxed under strains of about 1%, x along a and y in the plane of a and b). Hill's mean of those gives a bulk modulus of 232 GPa and a shear modulus of 108 GPa. These numbers may be far off, and don't count as results."]}, "run_times": {"this_property": ["r²SCAN relaxation in a fixed cell for the elastic constants, 6 runs (30 atoms, 64 k-points): from 32 s (9 steps) to 40 s (5 steps) on 16 vCPUs (AMD EPYC), summing to 3.5 min.", "r²SCAN relaxation in a fixed cell for the elastic constants (30 atoms, 64 k-points, 2 steps): 40 s on 4 vCPUs (Intel Xeon Platinum 8488C).", "Together these used 59 vCPU-minutes."]}}